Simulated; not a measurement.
{"formula": "CaMnF5", "space_group": "C2/c", "property": "shifts of the vibrations at Γ with pressure", "method": {"name": "harmonic modes at Γ, from force constants by displacements in r²SCAN+U, in cells with 2% less and more volume, with the shape and atoms relaxed, in the same magnetic order", "program": "The DFT code, with our own scripts for the modes and their slopes", "known_error": "We haven't tested a magnet's slopes against measurement, but in 14 insulators without moments, half of 62 measured slopes, all under 10 cm⁻¹ per GPa, were met within 0.4."}, "notes": ["A Grüneisen parameter is −d ln ν/d ln V, and a slope is that times the frequency over the bulk modulus, both at zero pressure and 0 K.", "Under 50 cm⁻¹ neither a Grüneisen parameter nor a slope counts as a value, since a small error in the forces can change them much.", "In our tests, two codes' Grüneisen parameters differed by up to 0.15 for lines above 170 cm⁻¹, and mostly by up to 0.4 for those from 90 to 150, and none under 90 was compared. For a line near 90 cm⁻¹ that pressure softens fast, they were −5.9 and −4.4.", "Polar modes are taken at their transverse frequencies.", "The cell's angles change too, so the axes' changes needn't add up to the volume's.", "Wavevectors q are in the reciprocal axes of the conventional cell.", "The remaining notes are on the crystal's structure and ground state.", "In our tests on five chlorides and bromides, the gap in r²SCAN with a U was up to 1.5 eV too narrow. We have tested no fluoride, whose gap may be several eV too narrow.", "r²SCAN+U can choose the wrong magnetic order, or give one to a crystal that really has none."], "caution": "Some of these results are doubtful; see the notes after them.", "values": {"highest_mode_slope_cm-1_per_GPa": 8.9, "highest_mode_gruneisen_parameter": 1.05, "least_gruneisen_parameter_of_modes_from_50_cm-1": -7.1, "modes": [{"frequency_cm-1": 24, "symmetry": "Bg", "allowed_in": "Raman", "gruneisen_parameter": null, "slope_cm-1_per_GPa": null, "kinetic_energy_and_motion": "F 100%"}, {"frequency_cm-1": 37, "symmetry": "Bg", "allowed_in": "Raman", "gruneisen_parameter": null, "slope_cm-1_per_GPa": null, "kinetic_energy_and_motion": "F 100%"}, {"frequency_cm-1": 63, "symmetry": "Ag", "allowed_in": "Raman", "gruneisen_parameter": -7.1, "slope_cm-1_per_GPa": -6.0, "kinetic_energy_and_motion": "F 100%"}, {"frequency_cm-1": 102, "symmetry": "Bu", "allowed_in": "infrared", "gruneisen_parameter": 0.2, "slope_cm-1_per_GPa": 0.3, "kinetic_energy_and_motion": "F 73%, Mn 27%"}, {"frequency_cm-1": 132, "symmetry": "Au", "allowed_in": "infrared", "gruneisen_parameter": 0.1, "slope_cm-1_per_GPa": 0.2, "kinetic_energy_and_motion": "F 82%, Mn 16%"}, {"frequency_cm-1": 137, "symmetry": "Bu", "allowed_in": "infrared", "gruneisen_parameter": -0.2, "slope_cm-1_per_GPa": -0.3, "kinetic_energy_and_motion": "Ca 48%, F 44%"}, {"frequency_cm-1": 148, "symmetry": "Ag", "allowed_in": "Raman", "gruneisen_parameter": -0.5, "slope_cm-1_per_GPa": -1.0, "kinetic_energy_and_motion": "F 99%"}, {"frequency_cm-1": 162, "symmetry": "Au", "allowed_in": "infrared", "gruneisen_parameter": 0.6, "slope_cm-1_per_GPa": 1.3, "kinetic_energy_and_motion": "F 76%, Mn 24%"}, {"frequency_cm-1": 173, "symmetry": "Bu", "allowed_in": "infrared", "gruneisen_parameter": -0.6, "slope_cm-1_per_GPa": -1.4, "kinetic_energy_and_motion": "F 97%"}, {"frequency_cm-1": 179, "symmetry": "Ag", "allowed_in": "Raman", "gruneisen_parameter": 2.91, "slope_cm-1_per_GPa": 6.9, "kinetic_energy_and_motion": "F 70%, Ca 30%"}, {"frequency_cm-1": 190, "symmetry": "Bg", "allowed_in": "Raman", "gruneisen_parameter": 3.4, "slope_cm-1_per_GPa": 8.6, "kinetic_energy_and_motion": "F 53%, Ca 47%"}, {"frequency_cm-1": 191, "symmetry": "Au", "allowed_in": "infrared", "gruneisen_parameter": 0.14, "slope_cm-1_per_GPa": 0.3, "kinetic_energy_and_motion": "F 73%, Ca 26%"}, {"frequency_cm-1": 205, "symmetry": "Ag", "allowed_in": "Raman", "gruneisen_parameter": 0.54, "slope_cm-1_per_GPa": 1.5, "kinetic_energy_and_motion": "Ca 50%, F 50%"}, {"frequency_cm-1": 211, "symmetry": "Bu", "allowed_in": "infrared", "gruneisen_parameter": 1.8, "slope_cm-1_per_GPa": 5.1, "kinetic_energy_and_motion": "F 61%, Ca 27%"}, {"frequency_cm-1": 224, "symmetry": "Bg", "allowed_in": "Raman", "gruneisen_parameter": 1.36, "slope_cm-1_per_GPa": 4.0, "kinetic_energy_and_motion": "F 73%, Ca 27%"}, {"frequency_cm-1": 225, "symmetry": "Au", "allowed_in": "infrared", "gruneisen_parameter": 1.84, "slope_cm-1_per_GPa": 5.5, "kinetic_energy_and_motion": "F 86%"}, {"frequency_cm-1": 227, "symmetry": "Bg", "allowed_in": "Raman", "gruneisen_parameter": 2.13, "slope_cm-1_per_GPa": 6.4, "kinetic_energy_and_motion": "F 66%, Ca 34%"}, {"frequency_cm-1": 234, "symmetry": "Bu", "allowed_in": "infrared", "gruneisen_parameter": 0.14, "slope_cm-1_per_GPa": 0.4, "kinetic_energy_and_motion": "F 61%, Mn 26%"}, {"frequency_cm-1": 243, "symmetry": "Bu", "allowed_in": "infrared", "gruneisen_parameter": 0.39, "slope_cm-1_per_GPa": 1.3, "kinetic_energy_and_motion": "F 69%, Ca 22%"}, {"frequency_cm-1": 243, "symmetry": "Bg", "allowed_in": "Raman", "gruneisen_parameter": 0.91, "slope_cm-1_per_GPa": 2.9, "kinetic_energy_and_motion": "Ca 63%, F 37%"}, {"frequency_cm-1": 252, "symmetry": "Ag", "allowed_in": "Raman", "gruneisen_parameter": -0.19, "slope_cm-1_per_GPa": -0.6, "kinetic_energy_and_motion": "F 97%"}, {"frequency_cm-1": 268, "symmetry": "Au", "allowed_in": "infrared", "gruneisen_parameter": 0.32, "slope_cm-1_per_GPa": 1.1, "kinetic_energy_and_motion": "F 62%, Mn 38%"}, {"frequency_cm-1": 270, "symmetry": "Bg", "allowed_in": "Raman", "gruneisen_parameter": 0.04, "slope_cm-1_per_GPa": 0.1, "kinetic_energy_and_motion": "F 99%"}, {"frequency_cm-1": 289, "symmetry": "Bu", "allowed_in": "infrared", "gruneisen_parameter": 1.29, "slope_cm-1_per_GPa": 5.0, "kinetic_energy_and_motion": "F 57%, Mn 39%"}, {"frequency_cm-1": 290, "symmetry": "Au", "allowed_in": "infrared", "gruneisen_parameter": 2.1, "slope_cm-1_per_GPa": 8.1, "kinetic_energy_and_motion": "F 55%, Ca 41%"}, {"frequency_cm-1": 297, "symmetry": "Au", "allowed_in": "infrared", "gruneisen_parameter": 0.38, "slope_cm-1_per_GPa": 1.5, "kinetic_energy_and_motion": "F 57%, Mn 42%"}, {"frequency_cm-1": 313, "symmetry": "Ag", "allowed_in": "Raman", "gruneisen_parameter": 1.69, "slope_cm-1_per_GPa": 7.0, "kinetic_energy_and_motion": "F 85%, Ca 15%"}, {"frequency_cm-1": 317, "symmetry": "Bu", "allowed_in": "infrared", "gruneisen_parameter": 1.76, "slope_cm-1_per_GPa": 7.4, "kinetic_energy_and_motion": "Ca 41%, Mn 31%, F 28%"}, {"frequency_cm-1": 329, "symmetry": "Bg", "allowed_in": "Raman", "gruneisen_parameter": 0.34, "slope_cm-1_per_GPa": 1.5, "kinetic_energy_and_motion": "F 76%, Ca 24%; stretches Mn–F"}, {"frequency_cm-1": 384, "symmetry": "Au", "allowed_in": "infrared", "gruneisen_parameter": 1.23, "slope_cm-1_per_GPa": 6.3, "kinetic_energy_and_motion": "Mn 59%, F 34%"}, {"frequency_cm-1": 392, "symmetry": "Ag", "allowed_in": "Raman", "gruneisen_parameter": 1.55, "slope_cm-1_per_GPa": 8.1, "kinetic_energy_and_motion": "F 100%; stretches Mn–F"}, {"frequency_cm-1": 432, "symmetry": "Bu", "allowed_in": "infrared", "gruneisen_parameter": 2.37, "slope_cm-1_per_GPa": 13.6, "kinetic_energy_and_motion": "F 83%, Mn 17%; stretches Mn–F"}, {"frequency_cm-1": 477, "symmetry": "Bg", "allowed_in": "Raman", "gruneisen_parameter": 2.05, "slope_cm-1_per_GPa": 13.0, "kinetic_energy_and_motion": "F 99%; stretches Mn–F"}, {"frequency_cm-1": 488, "symmetry": "Au", "allowed_in": "infrared", "gruneisen_parameter": 0.8, "slope_cm-1_per_GPa": 5.2, "kinetic_energy_and_motion": "F 61%, Mn 39%; stretches Mn–F"}, {"frequency_cm-1": 494, "symmetry": "Bu", "allowed_in": "infrared", "gruneisen_parameter": 1.19, "slope_cm-1_per_GPa": 7.8, "kinetic_energy_and_motion": "F 66%, Mn 33%; stretches Mn–F"}, {"frequency_cm-1": 592, "symmetry": "Ag", "allowed_in": "Raman", "gruneisen_parameter": 1.14, "slope_cm-1_per_GPa": 9.0, "kinetic_energy_and_motion": "F 100%; stretches Mn–F"}, {"frequency_cm-1": 598, "symmetry": "Bg", "allowed_in": "Raman", "gruneisen_parameter": 1.24, "slope_cm-1_per_GPa": 9.9, "kinetic_energy_and_motion": "F 97%; stretches Mn–F"}, {"frequency_cm-1": 602, "symmetry": "Bu", "allowed_in": "infrared", "gruneisen_parameter": 1.08, "slope_cm-1_per_GPa": 8.6, "kinetic_energy_and_motion": "F 62%, Mn 38%; stretches Mn–F"}, {"frequency_cm-1": 632, "symmetry": "Au", "allowed_in": "infrared", "gruneisen_parameter": 1.05, "slope_cm-1_per_GPa": 8.9, "kinetic_energy_and_motion": "F 65%, Mn 35%; stretches Mn–F"}], "bulk_modulus_GPa": 75, "percent_change_of_axes_for_1_percent_of_volume": {"a": 0.28, "b": 0.26, "c": 0.44}}, "structure": {"cell": {"a": 9.008, "b": 6.377, "c": 7.875, "beta": 116.19}, "sites": [["Ca", "4e", 0, 0.4552, 0.25], ["Mn", "4a", 0, 0, 0], ["F", "4e", 0, 0.0947, 0.25], ["F", "8f", 0.0106, 0.2971, 0.9681], ["F", "8f", 0.2253, 0.0166, 0.6168]], "relaxed_in": "r²SCAN+U (U = 1.7 eV on Mn)", "starting_structure": "a calculated one from the Materials Project"}, "ground_state": {"method": "r²SCAN+U", "program": "dft", "energy_above_hull_meV_per_atom": 0, "magnetic_order": "antiferromagnetic"}, "notes_on_the_results": {"notes": ["The lines at 24 and 37 cm⁻¹ would turn imaginary within the range of volume, so their slopes hold only close to the relaxed crystal.", "Its harmonic spectrum, by frozen waves, has a mode of 23i cm⁻¹ at q = (1/2, 1/2, 0), so the crystal may distort at 0 K, and all of this is for the undistorted structure."]}, "run_times": {"this_property": ["r²SCAN+U relaxation in a fixed cell, 7 runs (14 atoms, 192 k-points, spin-polarised): from 28 s (2 steps) to 47 s (5 steps) on 16 vCPUs (AMD EPYC), summing to 4.5 min.", "r²SCAN+U finite-difference Γ-point phonons with their ground state, 3 runs (14 atoms, 75 k-points, spin-polarised): 4.4 to 5.0 min each on 16 vCPUs (AMD EPYC), summing to 14 min.", "Together these used 4.9 vCPU-hours."]}}